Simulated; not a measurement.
{"formula": "Ti8GaGe2", "space_group": "C2/m", "property": "plasma frequency and Fermi velocity", "method": {"name": "r²SCAN", "program": "The DFT code and BoltzTraP2 26.3.1", "known_error": "In our tests on 28 metals, its plasma frequencies missed the measured ones by 13% in the median and were mostly too high, most of all in the magnets Fe and FeSn, at 1.7 and 2.6 times the measured."}, "notes": ["BoltzTraP2 interpolated the bands from 3727 irreducible k-points. The sums over the Fermi surface are at 300 K, without spin–orbit coupling. The plasma frequency is Drude's, unscreened. All electrons are taken to have one mean free path λ, which isn't calculated. Correlations that make electrons heavier are left out.", "These are the figures of the magnetic order that is given, and can change much with that order.", "The remaining notes are on the crystal's structure and ground state.", "r²SCAN can give a metal moments that are too large, or that the real one lacks, and can choose the wrong order."], "structure": {"cell": {"a": 14.525, "b": 4.006, "c": 6.839, "beta": 114.15}, "sites": [["Ti", "4i", 0.0885, 0, 0.4509], ["Ti", "4i", 0.1763, 0, 0.9166], ["Ti", "4i", 0.3401, 0, 0.7618], ["Ti", "4i", 0.4605, 0, 0.2404], ["Ga", "2a", 0, 0, 0], ["Ge", "4i", 0.2955, 0, 0.3334]], "relaxed_in": "r²SCAN", "starting_structure": "a calculated one from the Alexandria database"}, "values": {"plasma_frequency_eV": 1.54, "rms_fermi_velocity_1e5_m_per_s": 1.71, "resistivity_times_mean_free_path_1e-16_ohm_m2": 40.4, "lowest_plasma_frequency_eV": 0.89, "highest_plasma_frequency_eV": 1.91, "resistivity_times_mean_free_path_along_best_axis_1e-16_ohm_m2": 30.2, "resistivity_times_mean_free_path_along_worst_axis_1e-16_ohm_m2": 89.9}, "ground_state": {"method": "r²SCAN", "program": "dft", "energy_above_hull_meV_per_atom": 76, "magnetic_order": "antiferromagnetic"}, "notes_on_the_results": {"notes": ["The plasma frequency is 1.91 eV along b, 1.65 at 8° from the normal to the bc plane and 0.89 at 8° from c, with a root mean square of 1.54. On their own k-mesh, these sums have 0.51 states per eV and atom at the Fermi level.", "The resistivity times λ is 30.2 × 10⁻¹⁶ Ω m² along b, 33.4 at 4° from the normal to the bc plane and 89.9 at 4° from c, with a harmonic mean of 40.4."]}, "run_times": {"this_property": ["r²SCAN single point with band energies, 18 runs (22 atoms, 288 k-points, spin-polarised): from 85 s (bands at 421 k-points) to 4.3 min (bands at 466 k-points) on 16 vCPUs, summing to 47 min.", "BoltzTraP2, band interpolation and Boltzmann transport, 4 runs (22 atoms): from 4 s (28 bands, 62 irreducible k-points) to 14 s (28 bands, 1,265 irreducible k-points) on 4 vCPUs (AMD EPYC), summing to 29 s.", "BoltzTraP2, band interpolation and Boltzmann transport (22 atoms, 28 bands, 3,727 irreducible k-points): 39 s on 32 vCPUs (Intel Xeon).", "Together these used 13 vCPU-hours."]}}